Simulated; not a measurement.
{"formula": "Ti4CrBi2", "space_group": "I4/mcm", "property": "plasma frequency and Fermi velocity", "method": {"name": "r²SCAN", "program": "The DFT code and BoltzTraP2 26.3.1", "known_error": "In our tests on 28 metals, its plasma frequencies missed the measured ones by 13% in the median and were mostly too high, most of all in the magnets Fe and FeSn, at 1.7 and 2.6 times the measured."}, "notes": ["BoltzTraP2 interpolated the bands from 210 irreducible k-points. The sums over the Fermi surface are at 300 K, without spin–orbit coupling. The plasma frequency is Drude's, unscreened. All electrons are taken to have one mean free path λ, which isn't calculated. Correlations that make electrons heavier are left out.", "These are the figures of the magnetic order that is given, and can change much with that order.", "The remaining notes are on the crystal's structure and ground state.", "r²SCAN can give a metal moments that are too large, or that the real one lacks, and can choose the wrong order."], "values": {"plasma_frequency_eV": 1.64, "rms_fermi_velocity_1e5_m_per_s": 2.92, "resistivity_times_mean_free_path_1e-16_ohm_m2": 57.2, "lowest_plasma_frequency_eV": 1.17, "highest_plasma_frequency_eV": 2.32, "resistivity_times_mean_free_path_along_best_axis_1e-16_ohm_m2": 28.5, "resistivity_times_mean_free_path_along_worst_axis_1e-16_ohm_m2": 115, "spin_polarisation_of_current_percent": 5}, "structure": {"cell": {"a": 10.515, "c": 5.113}, "sites": [["Ti", "16k", 0.079, 0.1925, 0], ["Cr", "4a", 0, 0, 0.25], ["Bi", "8h", 0.1416, 0.6416, 0]], "relaxed_in": "r²SCAN", "starting_structure": "a calculated one from the Materials Project"}, "ground_state": {"method": "r²SCAN", "program": "dft", "energy_above_hull_meV_per_atom": 0, "magnetic_order": "ferrimagnetic"}, "notes_on_the_results": {"notes": ["The plasma frequency is 1.17 eV in the ab plane and 2.32 along c, with a root mean square of 1.64.", "The resistivity times λ is 115 × 10⁻¹⁶ Ω m² in the ab plane and 28.5 along c, with a harmonic mean of 57.2.", "The mean plasma frequency is 1.19 eV for the majority spin and 1.13 eV for the minority spin, which add in squares. In these sums the two spins have 0.16 and 0.08 states per eV and atom, with root-mean-square velocities of 2.60 and 3.48 × 10⁵ m/s. With one relaxation time, the current's spin polarisation is 5%, in favour of the majority spin."]}, "run_times": {"this_property": ["r²SCAN single point with band energies, 5 runs (14 atoms, 320 k-points, spin-polarised): from 29 s (bands at 42 k-points) to 71 s (bands at 320 k-points) on 16 vCPUs (AMD EPYC), summing to 4.4 min.", "BoltzTraP2, band interpolation and Boltzmann transport, 3 runs (14 atoms, 22 bands): from 4 s (42 irreducible k-points) to 5 s (210 irreducible k-points) on 4 vCPUs (AMD EPYC), summing to 13 s.", "Together these used 71 vCPU-minutes."]}}